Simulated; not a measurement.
{"material": "amorphous SiO₂/largely crystalline HfO₂ with an oxide layer of 50% Tl and 50% Y", "family": "dipole layers between amorphous silica and largely crystalline hafnia", "design": {"dopant": "Y", "codopant": "Tl", "share": 50}, "added_cations_1e14_per_cm2": {"Tl": 3.63, "Y": 3.63}, "method": "Learned potentials made this structure. NEP89 quenched the two films, and PET-MAD relaxed them, and then, with every mass set to 25 u, melted the middle of the stack at 5000 K, held it at 3200 K for 4.5 ps, cooled it to 1400 K in 9 ps and then to 100 K, and relaxed it. r²SCAN at 500 eV (PAW, Γ point, dipole correction) then relaxed it for up to 12 steps, towards 0.12 eV/Å. Atoms tagged 0 stayed where the potentials put them, and those tagged 2 moved as one body. The undoped stacks' and crystalline oxides' values were calculated beforehand in the DFT code, with the same PAW files. A threshold shift is the vacuum step of a blank, which is the same stack with a layer of HfO₂, less this stack's.", "check_against_measurements": "This method missed its check: for six elements, differences between mean shifts were 0.32 V off, where 0.25 was allowed and predicting no change gives 0.44. That supports a large change's direction, and not its size. The other quantities are unchecked. No measured shift was compared for Tl. Measured with Y alone, in other stacks: −0.14 V for 0.1 nm of its oxide, and −0.22 V for 0.7 nm (Zheng et al., IEEE Transactions on Electron Devices, 2022).", "limits": "There is no silicon channel, gate metal or fixed charge, and the layer was put at the interface by hand. The potentials have no explicit long-range electrostatics. PET-MAD's energies favour large dipoles more than r²SCAN's do, so it probably exaggerates differences between layers. The slab's free faces can set its gap. The melt's height is fixed by an assumed volume for each oxide, which the added thickness mostly repeats.", "note": "This is one small glass. Its step scatters from glass to glass by 0.6 to 1.2 V, depending on the layer, so only the mean of many is a prediction. A state's shares are as the DFT code divides it among the atoms, and another division would give other shares.", "zero_of_the_shifts": "The blank only adds HfO₂ to HfO₂, which should shift nothing, yet its vacuum step lies 0.26 ± 0.05 V from that of the stack with no layer, for an unknown cause. So the zero of these shifts is unsure by about that much, and those from the blank were mostly more negative than the measured ones.", "threshold_shift_of_all_cells_V": {"mean": -0.823, "standard_error": 0.08, "cells": 124, "mean_from_the_stack_with_no_layer": -0.56}, "r2SCAN": {"vacuum_step_hafnia_less_silica_eV": -2.054, "slab_gap_eV": 3.38, "highest_filled_state_shares": {"O": 0.63, "Si": 0.04, "Hf": 0.0, "Y": 0.0, "Tl": 0.33}, "lowest_empty_state_shares": {"O": 0.39, "Si": 0.0, "Hf": 0.6, "Y": 0.0, "Tl": 0.0}, "threshold_shift_V": 0.374, "largest_force_left_eV_per_angstrom": 0.79, "dopants": {"Tl": {"effective_coordination_number": 4.03, "oxygen_bond_angstrom": 2.715, "share_of_its_oxygens_on_Si": 0.65, "share_of_its_oxygens_on_Hf": 0.35}, "Y": {"effective_coordination_number": 5.3, "oxygen_bond_angstrom": 2.254, "share_of_its_oxygens_on_Si": 0.33, "share_of_its_oxygens_on_Hf": 0.76}}, "Si_O_Si_bridges": 43, "oxygens_on_one_Si": 10, "O_O_bonds": 0}, "structure_from_the_learned_potentials": {"cell_angstrom": [10.5, 10.5, 29.0], "elements": "O O Si O O Si O Si Si O O O Si O O O O O O O O O O Si O O O O O Si Si O Si Si O O O O Si O O O O Si Si O Si Si Si O O Si Si O Si O O O Si O O O Si O Si O O Si O O O Si O O Hf O O O Hf O Hf O O O O O O Hf O O Hf O O O O O Hf O Hf O Hf O Hf O Hf Hf O Hf Hf Hf O Hf O O Hf O O Hf O Hf O Hf O O O O O O O O Hf Hf O Hf O O O O Hf O Hf O O O O Y O O Tl O O Tl Y O Tl O O Y Tl Y", "tags": "1011100100000111101111000110011001011110001000101000001011010010000110101212212112111221121111211222112222122221212121221122122111121112222112121111111111111111", "positions_angstrom": [[6.421, 7.155, 10.945], [4.267, 9.809, 8.624], [2.049, 1.28, 11.574], [9.857, 2.964, 13.49], [0.449, 1.607, 11.41], [1.011, 0.326, 6.577], [6.202, 9.382, 6.704], [8.018, 9.012, 12.938], [4.406, 6.244, 7.045], [1.91, 1.123, 5.475], [3.037, 5.492, 7.436], [6.726, 3.792, 5.016], [10.164, 8.204, 6.464], [1.051, 6.4, 9.883], [5.952, 9.5, 18.093], [2.181, 10.294, 12.326], [8.49, 2.861, 11.398], [7.624, 4.59, 7.434], [2.218, 8.956, 10.066], [8.171, 9.041, 11.293], [4.511, 6.572, 12.799], [2.691, 0.999, 10.07], [8.337, 10.475, 7.694], [10.288, 6.881, 9.005], [7.386, 8.302, 8.743], [1.949, 4.02, 9.231], [8.823, 7.822, 13.659], [5.408, 3.419, 7.298], [9.9, 5.67, 8.0], [2.686, 8.934, 11.614], [7.065, 9.435, 16.812], [10.489, 1.35, 7.282], [3.357, 1.663, 6.002], [1.443, 4.938, 10.482], [8.288, 2.269, 6.362], [0.2, 4.241, 11.248], [2.595, 5.253, 11.614], [2.132, 7.693, 12.468], [7.744, 7.883, 10.252], [9.252, 4.658, 5.512], [2.946, 2.609, 7.283], [0.332, 9.541, 5.851], [8.521, 9.051, 17.539], [2.288, 4.052, 7.611], [7.985, 3.82, 6.044], [8.599, 2.178, 8.998], [7.494, 2.428, 10.177], [4.647, 9.438, 7.083], [2.771, 10.181, 9.14], [0.233, 6.815, 5.829], [1.908, 10.267, 7.801], [6.268, 4.406, 8.287], [8.918, 1.454, 7.6], [4.84, 5.424, 5.68], [2.867, 6.293, 12.867], [10.433, 8.205, 8.078], [4.328, 8.842, 11.58], [6.633, 3.815, 9.728], [7.622, 9.087, 7.357], [9.051, 6.934, 10.083], [4.16, 0.255, 6.23], [5.475, 5.844, 8.254], [10.054, 2.869, 11.909], [4.175, 7.852, 6.836], [10.364, 5.351, 6.467], [8.543, 8.26, 6.304], [1.026, 4.237, 6.61], [5.422, 7.751, 12.113], [6.388, 8.571, 13.119], [4.233, 2.712, 5.086], [6.434, 1.355, 10.597], [5.255, 3.833, 5.701], [8.637, 2.52, 16.949], [6.758, 0.735, 23.924], [6.84, 2.514, 19.807], [6.761, 4.234, 23.934], [1.507, 0.733, 23.924], [7.996, 0.781, 19.445], [2.802, 9.475, 23.555], [0.5, 9.481, 18.277], [7.16, 5.981, 19.65], [9.528, 2.483, 22.165], [5.642, 0.662, 20.34], [7.349, 0.355, 16.183], [5.412, 2.648, 18.372], [9.2, 7.735, 23.976], [6.806, 5.981, 21.972], [1.74, 5.953, 16.244], [5.69, 4.329, 20.324], [6.803, 9.485, 21.967], [1.709, 5.724, 19.931], [0.288, 0.731, 20.333], [2.863, 3.908, 19.774], [5.761, 7.761, 20.164], [6.807, 2.491, 21.97], [3.254, 7.22, 16.723], [9.221, 4.351, 17.253], [1.555, 5.979, 21.972], [2.805, 2.479, 23.558], [6.759, 7.736, 23.925], [7.062, 9.45, 19.922], [0.369, 4.214, 20.4], [8.054, 9.481, 23.55], [4.275, 9.477, 22.165], [0.141, 0.733, 22.45], [8.055, 2.481, 23.554], [0.464, 4.285, 16.117], [8.055, 5.982, 23.557], [2.804, 5.977, 23.56], [0.14, 7.732, 22.451], [3.948, 7.729, 23.982], [4.357, 4.413, 18.513], [3.953, 4.227, 23.984], [0.209, 1.117, 15.8], [5.389, 7.729, 22.454], [0.726, 7.688, 20.211], [4.277, 5.979, 22.171], [1.564, 2.524, 16.384], [1.507, 7.729, 23.927], [0.144, 4.232, 22.455], [3.494, 6.289, 19.245], [1.698, 9.681, 19.849], [9.199, 0.729, 23.976], [9.526, 9.483, 22.159], [5.779, 5.905, 18.151], [3.947, 0.724, 23.978], [1.557, 2.489, 21.971], [0.69, 5.914, 18.258], [3.045, 1.308, 16.724], [2.964, 4.31, 16.991], [4.529, 7.639, 18.148], [5.394, 4.231, 22.458], [8.304, 4.957, 15.64], [1.431, 2.467, 19.934], [3.367, 9.114, 18.876], [4.28, 2.482, 22.171], [1.553, 9.48, 21.968], [9.203, 4.23, 23.978], [5.389, 0.729, 22.452], [8.366, 7.843, 19.919], [9.974, 7.665, 18.425], [1.51, 4.232, 23.933], [0.072, 7.308, 16.342], [9.527, 5.982, 22.168], [2.834, 2.372, 12.386], [9.549, 0.718, 17.897], [0.613, 2.432, 18.111], [2.327, 5.838, 14.296], [8.148, 5.193, 12.796], [8.277, 10.479, 13.507], [8.053, 4.069, 19.259], [5.652, 0.708, 12.736], [8.43, 7.067, 15.647], [6.534, 8.122, 16.077], [4.72, 3.621, 11.913], [2.761, 0.963, 19.757], [8.503, 6.245, 17.994], [8.776, 1.632, 14.844], [1.654, 9.497, 15.334], [4.342, 0.67, 18.336]]}, "structure_after_r2SCAN": {"cell_angstrom": [10.5, 10.5, 29.0], "elements": "O O Si O O Si O Si Si O O O Si O O O O O O O O O O Si O O O O O Si Si O Si Si O O O O Si O O O O Si Si O Si Si Si O O Si Si O Si O O O Si O O O Si O Si O O Si O O O Si O O Hf O O O Hf O Hf O O O O O O Hf O O Hf O O O O O Hf O Hf O Hf O Hf O Hf Hf O Hf Hf Hf O Hf O O Hf O O Hf O Hf O Hf O O O O O O O O Hf Hf O Hf O O O O Hf O Hf O O O O Y O O Tl O O Tl Y O Tl O O Y Tl Y", "tags": "1011100100000111101111000110011001011110001000101000001011010010000110101212212112111221121111211222112222122221212121221122122111121112222112121111111111111111", "positions_angstrom": [[6.499, 7.34, 10.937], [4.267, 9.809, 8.624], [2.13, 1.361, 11.592], [9.843, 3.072, 13.453], [0.56, 1.814, 11.429], [1.011, 0.326, 6.577], [6.202, 9.382, 6.704], [8.314, 9.003, 12.82], [4.406, 6.244, 7.045], [1.91, 1.123, 5.475], [3.037, 5.492, 7.436], [6.726, 3.792, 5.016], [10.164, 8.204, 6.464], [1.119, 6.47, 9.818], [6.95, 9.726, 17.986], [2.15, 10.369, 12.349], [8.84, 3.423, 11.126], [7.624, 4.59, 7.434], [2.309, 8.991, 10.12], [8.391, 9.127, 11.183], [4.783, 6.775, 12.802], [2.721, 1.034, 10.077], [8.337, 10.475, 7.694], [10.288, 6.881, 9.005], [7.386, 8.302, 8.743], [1.982, 4.044, 9.232], [8.99, 7.651, 13.401], [5.408, 3.419, 7.298], [9.9, 5.67, 8.0], [2.785, 9.044, 11.663], [7.81, 9.742, 16.54], [10.489, 1.35, 7.282], [3.357, 1.663, 6.002], [1.672, 5.084, 10.447], [8.288, 2.269, 6.362], [0.638, 4.463, 11.517], [2.992, 5.482, 11.35], [2.326, 7.751, 12.506], [7.843, 7.941, 10.225], [9.252, 4.658, 5.512], [2.946, 2.609, 7.283], [0.332, 9.541, 5.851], [9.449, 9.515, 16.823], [2.288, 4.052, 7.611], [7.985, 3.82, 6.044], [8.599, 2.178, 8.998], [7.693, 2.629, 10.268], [4.647, 9.438, 7.083], [2.783, 10.209, 9.145], [0.233, 6.815, 5.829], [1.908, 10.267, 7.801], [6.268, 4.406, 8.287], [8.918, 1.454, 7.6], [4.84, 5.424, 5.68], [3.19, 6.382, 12.711], [10.433, 8.205, 8.078], [4.434, 9.082, 11.698], [6.612, 3.804, 9.726], [7.622, 9.087, 7.357], [9.078, 6.914, 10.083], [4.16, 0.255, 6.23], [5.475, 5.844, 8.254], [10.252, 3.149, 11.899], [4.175, 7.852, 6.836], [10.364, 5.351, 6.467], [8.543, 8.26, 6.304], [1.026, 4.237, 6.61], [5.59, 8.0, 12.11], [6.64, 8.805, 13.063], [4.233, 2.712, 5.086], [6.842, 1.629, 11.15], [5.255, 3.833, 5.701], [9.483, 2.554, 16.811], [7.901, 1.008, 23.674], [7.842, 2.76, 19.542], [7.904, 4.507, 23.684], [2.65, 1.006, 23.674], [9.066, 1.04, 19.251], [3.946, 9.748, 23.305], [1.544, 9.71, 18.021], [8.123, 6.265, 19.405], [10.671, 2.756, 21.915], [6.698, 0.978, 20.087], [7.459, 0.655, 15.883], [6.424, 2.929, 18.091], [10.343, 8.008, 23.726], [7.949, 6.254, 21.722], [2.584, 6.166, 16.042], [6.786, 4.615, 20.067], [7.946, 9.758, 21.717], [2.84, 6.023, 19.694], [1.423, 0.992, 20.061], [4.002, 4.199, 19.547], [6.898, 7.955, 19.988], [7.95, 2.764, 21.72], [4.212, 7.375, 16.322], [9.94, 4.464, 17.01], [2.698, 6.252, 21.722], [3.948, 2.752, 23.308], [7.902, 8.009, 23.675], [8.074, 9.768, 19.701], [1.52, 4.491, 20.136], [9.197, 9.754, 23.3], [5.418, 9.75, 21.915], [1.284, 1.006, 22.2], [9.198, 2.754, 23.304], [1.246, 4.51, 16.071], [9.198, 6.255, 23.307], [3.947, 6.25, 23.31], [1.283, 8.005, 22.201], [5.091, 8.002, 23.732], [5.365, 4.68, 18.169], [5.096, 4.5, 23.734], [1.11, 1.366, 15.592], [6.532, 8.002, 22.204], [1.827, 7.977, 19.996], [5.42, 6.252, 21.921], [2.48, 2.786, 16.074], [2.65, 8.002, 23.677], [1.287, 4.505, 22.205], [4.577, 6.561, 18.876], [2.825, 9.917, 19.556], [10.342, 1.002, 23.726], [10.669, 9.756, 21.909], [6.824, 6.138, 17.856], [5.09, 0.997, 23.728], [2.7, 2.762, 21.721], [1.832, 6.331, 18.045], [3.995, 1.576, 16.336], [3.885, 4.519, 16.736], [5.563, 7.872, 17.635], [6.537, 4.504, 22.208], [8.936, 5.194, 15.543], [2.61, 2.736, 19.675], [4.396, 9.35, 18.433], [5.423, 2.754, 21.921], [2.696, 9.753, 21.718], [10.346, 4.503, 23.728], [6.532, 1.002, 22.202], [9.482, 8.338, 19.486], [11.035, 7.919, 18.133], [2.653, 4.504, 23.683], [0.941, 7.524, 16.064], [10.67, 6.255, 21.918], [2.98, 2.371, 12.457], [10.74, 0.994, 17.859], [1.716, 2.642, 17.895], [2.779, 5.702, 14.091], [7.898, 5.117, 13.126], [8.829, 10.334, 13.551], [9.076, 4.288, 18.98], [6.051, 0.836, 13.322], [9.23, 7.302, 15.509], [7.208, 8.305, 16.043], [4.942, 3.577, 12.071], [3.88, 1.209, 19.383], [9.541, 6.487, 17.819], [9.464, 1.496, 14.801], [2.719, 9.86, 15.218], [5.411, 0.955, 17.866]]}, "run_times": ["melt and quench of 2 cells with the learned potential PET-MAD, 64 runs (160 atoms): 2,143 to 5,660 s each on 4 vCPUs (AMD EPYC, Intel Xeon).", "r²SCAN relaxation, 124 runs (160 atoms): 97 to 1,588 s each on 16 vCPUs (AMD EPYC, Intel Xeon).", "HSE06 single point, 4 runs (160 atoms): 531 to 1,010 s each on 16 vCPUs (AMD EPYC, Intel Xeon)."]}